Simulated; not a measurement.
{"material": "amorphous Al₂Sr₂O₅ on SiGe", "family": "amorphous insulators on silicon, germanium and other cubic channels", "design": {"channel": "SiGe", "host": "Sr", "guest": "Al", "share": 0.5, "nitrogen": 0}, "what": "one periodic stack of amorphous Al₂Sr₂O₅ and SiGe(001), with two interfaces", "formula": "Al28Sr28Ge44O86Si44", "method": "A stack is periodic, with two abrupt interfaces on SiGe(001), and has no native oxide, interlayer, hydrogen or fixed charge. The insulator has just enough extra anions to take the electrons of the faces' cut bonds. The channel is an unstrained, ordered cell of eight atoms, and not a random alloy. The insulator was melted and quenched between the faces by the learned potential PET-MAD, with every mass set to 25 u, under restraints that keep the channel whole, its back bonds free of anions, the anions apart and the film unpolarised. Then r²SCAN relaxed it for up to about eight steps at one k-point, with the channel's inner planes held, and lined up the two sides by the potentials at their atoms. The insulator's edges are medians over 6 cells of the glass alone, which PET-MAD quenched and r²SCAN relaxed. They are from PBE0 with 1/ε∞ of exact exchange, in one snapshot of PET-MAD's zero-point and 300 K vibrations. The channel's edges are HSE06's at r²SCAN's lattice, with the valence edge raised as spin–orbit coupling raises r²SCAN's. The code is our DFT code, but for the channel's lattice and spin–orbit shift and the glass's ε∞, which are VASP's.", "check_against_measurements": {"summary": "This method failed its check, against internal photoemission from one group on 12 channels and photoemission from seven groups on silicon. Between channels, a change in the insulator's conduction edge over the channel's valence edge was 0.68 eV off (root mean square), where 0.5 was allowed and predicting no change gives 0.70. A change of insulator was 0.69 eV off for electrons, against 0.64, and 0.87 for holes, against 0.92. Without silica, both were about twice as far off as predicting no change. Against internal photoemission, the conduction edges of insulators other than silica lay 0.5 eV too low on silicon, on average, and 0.5 eV too high on germanium. Barriers for holes were 0.7 eV too high on average, and Al₂O₃'s and HfO₂'s on silicon 0.9 to 2.3 eV too high. Nine of the alloy channels weren't compared, SiGe among them. The channel's gap, which the barrier for electrons subtracts, is unchecked, as are the density, the permittivity and the bonds.", "properties": {}}, "caveats": ["The potential feels no long-range field, and it sets where the ions near the interface end up, and so the interface's dipole. Melting eight pairs again in r²SCAN moved their mean barriers by up to 0.7 eV, and the standard errors leave that out.", "A stack has a gap if r²SCAN gives it over 0.3 eV at its one k-point. The others are averaged in, and the mean is unsound if they are the majority.", "By our own rule, a cell is partly crystallised if its cations' strongest Bragg peak is over half a perfect crystal's. Glassy ones have 0.15 to 0.4 of it, and some lie between.", "The hybrid's gaps of these glasses can miss those of real films by about 2 eV either way. Silica's is 9.9 eV against a measured 8.9 (Afanas'ev and Stesmans, 2000)."], "this_stack": {"electron_barrier_ev": 2.005, "hole_barrier_ev": 3.259, "r2scan_gap_at_one_k_point_ev": 1.22}, "mean_of_all_stacks": {"electron_barrier_ev": 2.245, "hole_barrier_ev": 3.019, "percent_with_a_gap": 80.0}, "partly_crystallised": false, "strongest_bragg_peak_of_the_cations": 0.15, "mean_atom_of_the_channel_faces": {"bonds_to_insulator_anions": 1.875, "bonds_to_insulator_cations": 0.0, "bonds_along_the_face": 0.125, "share_with_under_four_bonds": 0.062}, "largest_force_left_ev_angstrom": 0.865, "quench_ps": 13.8, "structure_from_learned_potential": {"lattice_angstrom": [[11.106, 0.0, 0.0], [0.0, 11.106, 0.0], [0.0, 0.0, 33.224]], "sites_fractional": [["Si", 0.0409, 0.0144, 0.4219], ["Ge", 0.2066, 0.1764, 0.4153], ["Si", 0.066, 0.4716, 0.4339], ["Ge", 0.2104, 0.7202, 0.4165], ["Si", 0.5128, 0.9974, 0.4122], ["Ge", 0.725, 0.2107, 0.4174], ["Si", 0.5292, 0.5106, 0.4238], ["Ge", 0.738, 0.7282, 0.4209], ["Si", 0.1265, 0.3547, 0.3786], ["Ge", 0.379, 0.1167, 0.3738], ["Si", 0.1189, 0.8738, 0.3749], ["Ge", 0.3797, 0.6138, 0.3808], ["Si", 0.6202, 0.3693, 0.3783], ["Ge", 0.886, 0.1104, 0.3794], ["Si", 0.6275, 0.863, 0.3746], ["Ge", 0.8842, 0.6205, 0.3781], ["Si", 0.9977, 0.2462, 0.3356], ["Ge", 0.2467, 0.9954, 0.3332], ["Si", 0.9986, 0.7486, 0.334], ["Ge", 0.2473, 0.4925, 0.3368], ["Si", 0.4997, 0.2506, 0.3345], ["Ge", 0.7501, 0.9953, 0.335], ["Si", 0.497, 0.7436, 0.3354], ["Ge", 0.7483, 0.4962, 0.3362], ["Si", 0.1223, 0.125, 0.2925], ["Ge", 0.3778, 0.375, 0.2925], ["Si", 0.1223, 0.625, 0.2925], ["Ge", 0.3778, 0.875, 0.2925], ["Si", 0.6223, 0.125, 0.2925], ["Ge", 0.8778, 0.375, 0.2925], ["Si", 0.6223, 0.625, 0.2925], ["Ge", 0.8778, 0.875, 0.2925], ["Si", 0.0027, 0.0, 0.2507], ["Ge", 0.2472, 0.25, 0.2507], ["Si", 0.0027, 0.5, 0.2507], ["Ge", 0.2472, 0.75, 0.2507], ["Si", 0.5027, 0.0, 0.2507], ["Ge", 0.7472, 0.25, 0.2507], ["Si", 0.5027, 0.5, 0.2507], ["Ge", 0.7472, 0.75, 0.2507], ["Si", 0.1223, 0.375, 0.2089], ["Ge", 0.3778, 0.125, 0.2089], ["Si", 0.1223, 0.875, 0.2089], ["Ge", 0.3778, 0.625, 0.2089], ["Si", 0.6223, 0.375, 0.2089], ["Ge", 0.8778, 0.125, 0.2089], ["Si", 0.6223, 0.875, 0.2089], ["Ge", 0.8778, 0.625, 0.2089], ["Si", 0.0027, 0.25, 0.1671], ["Ge", 0.2472, 0.0, 0.1671], ["Si", 0.0027, 0.75, 0.1671], ["Ge", 0.2472, 0.5, 0.1671], ["Si", 0.5027, 0.25, 0.1671], ["Ge", 0.7472, 0.0, 0.1671], ["Si", 0.5027, 0.75, 0.1671], ["Ge", 0.7472, 0.5, 0.1671], ["Si", 0.1223, 0.125, 0.1254], ["Ge", 0.3778, 0.375, 0.1254], ["Si", 0.1223, 0.625, 0.1254], ["Ge", 0.3778, 0.875, 0.1254], ["Si", 0.6223, 0.125, 0.1254], ["Ge", 0.8778, 0.375, 0.1254], ["Si", 0.6223, 0.625, 0.1254], ["Ge", 0.8778, 0.875, 0.1254], ["Si", 0.9982, 0.0117, 0.0833], ["Ge", 0.2539, 0.2445, 0.0831], ["Si", 0.0028, 0.5011, 0.0834], ["Ge", 0.2428, 0.756, 0.0826], ["Si", 0.502, 0.0034, 0.0814], ["Ge", 0.7508, 0.2493, 0.0815], ["Si", 0.5043, 0.5027, 0.0832], ["Ge", 0.7454, 0.7517, 0.0843], ["Si", 0.1279, 0.374, 0.0441], ["Ge", 0.3871, 0.1317, 0.0363], ["Si", 0.1153, 0.8885, 0.0428], ["Ge", 0.3875, 0.6422, 0.0429], ["Si", 0.6287, 0.3788, 0.041], ["Ge", 0.8938, 0.1451, 0.0362], ["Si", 0.6316, 0.8843, 0.0411], ["Ge", 0.8845, 0.6358, 0.0436], ["Si", 0.0509, 0.2523, 0.9921], ["Ge", 0.2332, 0.0179, 0.9985], ["Si", 0.9739, 0.786, 0.0028], ["Ge", 0.2652, 0.495, 0.0071], ["Si", 0.4894, 0.2882, 0.9965], ["Ge", 0.7723, 0.0011, 0.9986], ["Si", 0.5397, 0.737, 0.0003], ["Ge", 0.7521, 0.5187, 0.0004], ["Al", 0.8611, 0.564, 0.9061], ["O", 0.7653, 0.2408, 0.4682], ["O", 0.1711, 0.2715, 0.755], ["O", 0.9069, 0.8071, 0.7303], ["O", 0.4264, 0.9216, 0.4396], ["Sr", 0.1271, 0.1879, 0.8797], ["O", 0.0543, 0.9733, 0.6184], ["O", 0.0819, 0.5128, 0.5591], ["O", 0.8423, 0.6942, 0.8073], ["O", 0.5207, 0.961, 0.6016], ["Sr", 0.7741, 0.1045, 0.8208], ["Al", 0.1735, 0.4117, 0.7821], ["Al", 0.2109, 0.4282, 0.5813], ["O", 0.0164, 0.4277, 0.6835], ["O", 0.292, 0.7761, 0.7201], ["O", 0.0101, 0.9593, 0.465], ["O", 0.5968, 0.5157, 0.5964], ["O", 0.018, 0.5637, 0.9042], ["Al", 0.1033, 0.0557, 0.6609], ["O", 0.0723, 0.6162, 0.422], ["Sr", 0.6272, 0.896, 0.9119], ["O", 0.2709, 0.826, 0.6256], ["O", 0.9136, 0.2334, 0.8582], ["O", 0.7884, 0.4903, 0.9485], ["O", 0.7961, 0.7033, 0.8902], ["O", 0.9318, 0.4386, 0.4488], ["O", 0.782, 0.0513, 0.5699], ["Al", 0.3217, 0.4589, 0.864], ["O", 0.2162, 0.7454, 0.4687], ["O", 0.8368, 0.398, 0.5287], ["Al", 0.0896, 0.6406, 0.595], ["Sr", 0.998, 0.7401, 0.4958], ["O", 0.4278, 0.7679, 0.5405], ["Sr", 0.3318, 0.5864, 0.5029], ["Sr", 0.5676, 0.259, 0.6814], ["O", 0.3645, 0.613, 0.8746], ["Sr", 0.7785, 0.2654, 0.9196], ["O", 0.7273, 0.0535, 0.9514], ["O", 0.0097, 0.1873, 0.6642], ["Sr", 0.4828, 0.2319, 0.4906], ["O", 0.0306, 0.3346, 0.9515], ["Al", 0.8005, 0.7217, 0.7561], ["O", 0.5486, 0.2715, 0.9519], ["O", 0.2396, 0.7868, 0.8317], ["O", 0.1334, 0.138, 0.9777], ["Sr", 0.7305, 0.9855, 0.5012], ["Al", 0.1725, 0.8945, 0.5925], ["Sr", 0.8159, 0.535, 0.6615], ["Al", 0.4816, 0.4089, 0.5891], ["O", 0.5306, 0.0637, 0.7114], ["O", 0.1003, 0.8788, 0.7773], ["O", 0.256, 0.1012, 0.6568], ["Al", 0.7213, 0.4455, 0.7517], ["O", 0.6088, 0.0967, 0.434], ["Al", 0.9829, 0.9369, 0.7453], ["O", 0.8868, 0.0558, 0.7556], ["O", 0.5637, 0.0123, 0.7938], ["Al", 0.2123, 0.8953, 0.7388], ["O", 0.0193, 0.2471, 0.4976], ["O", 0.5009, 0.7682, 0.9554], ["Sr", 0.6652, 0.5862, 0.8339], ["O", 0.6672, 0.806, 0.7579], ["Al", 0.8506, 0.7933, 0.8495], ["O", 0.4726, 0.453, 0.4636], ["Sr", 0.7291, 0.9731, 0.7059], ["Sr", 0.1412, 0.763, 0.912], ["O", 0.263, 0.2069, 0.4657], ["Al", 0.9219, 0.4863, 0.562], ["Sr", 0.7287, 0.2662, 0.5798], ["O", 0.9767, 0.661, 0.6312], ["O", 0.2229, 0.5359, 0.9572], ["O", 0.1423, 0.3202, 0.614], ["O", 0.5811, 0.486, 0.774], ["Al", 0.6776, 0.0085, 0.6111], ["O", 0.3845, 0.3907, 0.9887], ["Sr", 0.6725, 0.6241, 0.5299], ["Al", 0.2482, 0.1475, 0.7765], ["O", 0.6291, 0.6121, 0.4374], ["O", 0.1676, 0.0805, 0.8152], ["O", 0.5042, 0.0191, 0.5209], ["Sr", 0.398, 0.9384, 0.6676], ["Sr", 0.1199, 0.6374, 0.6867], ["O", 0.5246, 0.2908, 0.5567], ["Al", 0.4923, 0.2363, 0.9023], ["O", 0.7247, 0.8902, 0.8411], ["O", 0.4195, 0.8808, 0.8855], ["Sr", 0.0544, 0.1474, 0.5666], ["O", 0.6694, 0.1447, 0.6376], ["Al", 0.5272, 0.8902, 0.5528], ["O", 0.1801, 0.97, 0.8833], ["Al", 0.0085, 0.3353, 0.6415], ["Sr", 0.3919, 0.6227, 0.7639], ["Sr", 0.8738, 0.8278, 0.5954], ["O", 0.3577, 0.4891, 0.5666], ["O", 0.869, 0.8749, 0.9852], ["O", 0.79, 0.3538, 0.7913], ["O", 0.1657, 0.4451, 0.4692], ["Sr", 0.3796, 0.143, 0.5878], ["O", 0.2281, 0.3042, 0.5427], ["Sr", 0.0647, 0.6583, 0.8039], ["Al", 0.1128, 0.4595, 0.9273], ["O", 0.3065, 0.431, 0.8126], ["Al", 0.6093, 0.8651, 0.8028], ["O", 0.3093, 0.0129, 0.7507], ["O", 0.2014, 0.3955, 0.8898], ["O", 0.1872, 0.5421, 0.7523], ["O", 0.4004, 0.1999, 0.775], ["Al", 0.8983, 0.3714, 0.8319], ["O", 0.8747, 0.6337, 0.5515], ["O", 0.7893, 0.7813, 0.467], ["O", 0.0962, 0.9672, 0.7071], ["O", 0.208, 0.5634, 0.6209], ["O", 0.8164, 0.4615, 0.8675], ["O", 0.6194, 0.1996, 0.8728], ["Al", 0.3817, 0.7622, 0.8534], ["O", 0.5054, 0.7518, 0.8192], ["O", 0.6734, 0.8305, 0.548], ["O", 0.1015, 0.7736, 0.5646], ["Sr", 0.3063, 0.9287, 0.4985], ["O", 0.0333, 0.4238, 0.8083], ["O", 0.455, 0.3848, 0.8819], ["O", 0.6212, 0.6142, 0.9921], ["Al", 0.1675, 0.302, 0.4951], ["Al", 0.8895, 0.3296, 0.4853], ["O", 0.7364, 0.3589, 0.7084], ["O", 0.9989, 0.8451, 0.8502], ["O", 0.8994, 0.3937, 0.6072], ["Al", 0.4632, 0.0636, 0.7577], ["Sr", 0.2483, 0.3104, 0.6778], ["O", 0.4213, 0.3375, 0.6331], ["Sr", 0.4035, 0.669, 0.6067], ["O", 0.7317, 0.8926, 0.6422], ["O", 0.2827, 0.9418, 0.9558], ["Al", 0.322, 0.9891, 0.9062], ["Sr", 0.9417, 0.2695, 0.7321], ["O", 0.0407, 0.7168, 0.9687], ["O", 0.3712, 0.1377, 0.9024], ["Sr", 0.525, 0.3128, 0.8144], ["Al", 0.1406, 0.9231, 0.8323], ["O", 0.22, 0.0101, 0.5594], ["Sr", 0.4621, 0.5454, 0.9384], ["O", 0.7931, 0.5789, 0.7356]]}, "structure_after_r2scan": {"lattice_angstrom": [[11.106, 0.0, 0.0], [0.0, 11.106, 0.0], [0.0, 0.0, 33.224]], "sites_fractional": [["Si", 0.0443, 0.0186, 0.4215], ["Ge", 0.2, 0.1833, 0.413], ["Si", 0.0228, 0.4535, 0.4293], ["Ge", 0.2377, 0.7484, 0.4133], ["Si", 0.4896, 0.9857, 0.4109], ["Ge", 0.7047, 0.1979, 0.4195], ["Si", 0.5263, 0.5131, 0.4246], ["Ge", 0.7262, 0.7369, 0.4198], ["Si", 0.1182, 0.3533, 0.3764], ["Ge", 0.3742, 0.1209, 0.3735], ["Si", 0.1194, 0.8818, 0.3732], ["Ge", 0.3816, 0.6131, 0.3797], ["Si", 0.6171, 0.3677, 0.3803], ["Ge", 0.8762, 0.1089, 0.382], ["Si", 0.6168, 0.864, 0.3736], ["Ge", 0.879, 0.6364, 0.3789], ["Si", 0.9916, 0.241, 0.3349], ["Ge", 0.2481, 0.9988, 0.3315], ["Si", 0.0017, 0.7512, 0.3334], ["Ge", 0.2429, 0.4915, 0.3368], ["Si", 0.4995, 0.2514, 0.3345], ["Ge", 0.7471, 0.9937, 0.3352], ["Si", 0.4952, 0.742, 0.3338], ["Ge", 0.7506, 0.4953, 0.338], ["Si", 0.1223, 0.125, 0.2925], ["Ge", 0.3778, 0.375, 0.2925], ["Si", 0.1223, 0.625, 0.2925], ["Ge", 0.3778, 0.875, 0.2925], ["Si", 0.6223, 0.125, 0.2925], ["Ge", 0.8778, 0.375, 0.2925], ["Si", 0.6223, 0.625, 0.2925], ["Ge", 0.8778, 0.875, 0.2925], ["Si", 0.0027, 0.0, 0.2507], ["Ge", 0.2472, 0.25, 0.2507], ["Si", 0.0027, 0.5, 0.2507], ["Ge", 0.2472, 0.75, 0.2507], ["Si", 0.5027, 0.0, 0.2507], ["Ge", 0.7472, 0.25, 0.2507], ["Si", 0.5027, 0.5, 0.2507], ["Ge", 0.7472, 0.75, 0.2507], ["Si", 0.1223, 0.375, 0.2089], ["Ge", 0.3778, 0.125, 0.2089], ["Si", 0.1223, 0.875, 0.2089], ["Ge", 0.3778, 0.625, 0.2089], ["Si", 0.6223, 0.375, 0.2089], ["Ge", 0.8778, 0.125, 0.2089], ["Si", 0.6223, 0.875, 0.2089], ["Ge", 0.8778, 0.625, 0.2089], ["Si", 0.0027, 0.25, 0.1671], ["Ge", 0.2472, 0.0, 0.1671], ["Si", 0.0027, 0.75, 0.1671], ["Ge", 0.2472, 0.5, 0.1671], ["Si", 0.5027, 0.25, 0.1671], ["Ge", 0.7472, 0.0, 0.1671], ["Si", 0.5027, 0.75, 0.1671], ["Ge", 0.7472, 0.5, 0.1671], ["Si", 0.1223, 0.125, 0.1254], ["Ge", 0.3778, 0.375, 0.1254], ["Si", 0.1223, 0.625, 0.1254], ["Ge", 0.3778, 0.875, 0.1254], ["Si", 0.6223, 0.125, 0.1254], ["Ge", 0.8778, 0.375, 0.1254], ["Si", 0.6223, 0.625, 0.1254], ["Ge", 0.8778, 0.875, 0.1254], ["Si", 0.9961, 0.0134, 0.0845], ["Ge", 0.2532, 0.244, 0.0838], ["Si", 0.9993, 0.5022, 0.0837], ["Ge", 0.2423, 0.7566, 0.0838], ["Si", 0.5028, 0.0027, 0.0814], ["Ge", 0.7488, 0.2491, 0.0818], ["Si", 0.5008, 0.504, 0.083], ["Ge", 0.7468, 0.7495, 0.0839], ["Si", 0.1225, 0.3715, 0.0458], ["Ge", 0.3831, 0.1289, 0.0367], ["Si", 0.1153, 0.8903, 0.0458], ["Ge", 0.3796, 0.6413, 0.042], ["Si", 0.6234, 0.3756, 0.0413], ["Ge", 0.8872, 0.1401, 0.0363], ["Si", 0.6316, 0.8813, 0.0408], ["Ge", 0.8819, 0.6319, 0.0414], ["Si", 0.041, 0.2489, 0.9953], ["Ge", 0.226, 0.0176, 0.9999], ["Si", 0.9848, 0.7842, 0.0048], ["Ge", 0.2576, 0.4897, 0.0081], ["Si", 0.4817, 0.2858, 0.9976], ["Ge", 0.7768, 0.9889, 0.9971], ["Si", 0.5323, 0.738, 0.0009], ["Ge", 0.7386, 0.5168, 0.0006], ["Al", 0.8378, 0.5599, 0.9067], ["O", 0.7351, 0.2191, 0.472], ["O", 0.146, 0.2702, 0.754], ["O", 0.8771, 0.8041, 0.7305], ["O", 0.3967, 0.903, 0.4362], ["Sr", 0.1015, 0.1866, 0.8781], ["O", 0.0233, 0.9737, 0.6166], ["O", 0.0515, 0.5145, 0.5576], ["O", 0.8195, 0.6901, 0.8071], ["O", 0.4823, 0.9324, 0.5993], ["Sr", 0.746, 0.1051, 0.819], ["Al", 0.1502, 0.4097, 0.7813], ["Al", 0.1823, 0.4311, 0.5798], ["O", 0.9875, 0.4276, 0.6819], ["O", 0.2644, 0.7755, 0.7201], ["O", 0.0399, 0.9576, 0.465], ["O", 0.5646, 0.5201, 0.5955], ["O", 0.993, 0.5649, 0.9118], ["Al", 0.0727, 0.0539, 0.6595], ["O", 0.9999, 0.5926, 0.415], ["Sr", 0.6014, 0.9042, 0.9111], ["O", 0.2302, 0.818, 0.6278], ["O", 0.8897, 0.2297, 0.8567], ["O", 0.7654, 0.484, 0.9485], ["O", 0.7745, 0.6986, 0.8898], ["O", 0.8934, 0.398, 0.4418], ["O", 0.741, 0.0402, 0.5694], ["Al", 0.2912, 0.4585, 0.8654], ["O", 0.1942, 0.7298, 0.463], ["O", 0.8148, 0.3908, 0.5266], ["Al", 0.0607, 0.6418, 0.5935], ["Sr", 0.9774, 0.731, 0.4939], ["O", 0.3852, 0.7626, 0.5358], ["Sr", 0.3052, 0.5765, 0.5002], ["Sr", 0.5372, 0.2551, 0.68], ["O", 0.3281, 0.6143, 0.8758], ["Sr", 0.7574, 0.2594, 0.919], ["O", 0.7279, 0.0432, 0.9504], ["O", 0.9807, 0.187, 0.6624], ["Sr", 0.461, 0.2322, 0.489], ["O", 0.0119, 0.3297, 0.955], ["Al", 0.7741, 0.7148, 0.7562], ["O", 0.5324, 0.2582, 0.9524], ["O", 0.2156, 0.7884, 0.8296], ["O", 0.1276, 0.1389, 0.9806], ["Sr", 0.6944, 0.9814, 0.5005], ["Al", 0.1433, 0.8926, 0.5925], ["Sr", 0.7931, 0.5349, 0.6612], ["Al", 0.4527, 0.4104, 0.5881], ["O", 0.5033, 0.0596, 0.7107], ["O", 0.0712, 0.8799, 0.7764], ["O", 0.2254, 0.0988, 0.6553], ["Al", 0.693, 0.4393, 0.7508], ["O", 0.5837, 0.083, 0.4349], ["Al", 0.9532, 0.9355, 0.744], ["O", 0.8559, 0.0535, 0.7543], ["O", 0.535, 0.0038, 0.7929], ["Al", 0.1825, 0.895, 0.7377], ["O", 0.9949, 0.2342, 0.4965], ["O", 0.4924, 0.7721, 0.9562], ["Sr", 0.6459, 0.5776, 0.8332], ["O", 0.6383, 0.7947, 0.7591], ["Al", 0.8264, 0.79, 0.8491], ["O", 0.465, 0.4592, 0.4646], ["Sr", 0.6958, 0.9581, 0.708], ["Sr", 0.1115, 0.7615, 0.91], ["O", 0.2437, 0.2203, 0.4642], ["Al", 0.8925, 0.4838, 0.5604], ["Sr", 0.7007, 0.257, 0.5773], ["O", 0.9491, 0.6632, 0.6301], ["O", 0.2122, 0.5191, 0.9579], ["O", 0.1128, 0.3225, 0.6124], ["O", 0.5532, 0.481, 0.7731], ["Al", 0.633, 0.9974, 0.6085], ["O", 0.3821, 0.3922, 0.9901], ["Sr", 0.6399, 0.6121, 0.5296], ["Al", 0.2214, 0.1453, 0.7752], ["O", 0.6256, 0.6153, 0.4385], ["O", 0.1423, 0.0789, 0.8144], ["O", 0.4686, 0.0153, 0.5197], ["Sr", 0.365, 0.9352, 0.6669], ["Sr", 0.1015, 0.6394, 0.6837], ["O", 0.4984, 0.295, 0.5548], ["Al", 0.4677, 0.2374, 0.9029], ["O", 0.7004, 0.8874, 0.8407], ["O", 0.3931, 0.8788, 0.8854], ["Sr", 0.0437, 0.1509, 0.5664], ["O", 0.5913, 0.1392, 0.6271], ["Al", 0.4888, 0.8792, 0.5483], ["O", 0.155, 0.9687, 0.883], ["Al", 0.9791, 0.3353, 0.6398], ["Sr", 0.3682, 0.6239, 0.764], ["Sr", 0.8427, 0.8292, 0.5941], ["O", 0.3296, 0.4897, 0.5651], ["O", 0.8823, 0.8698, 0.9834], ["O", 0.7647, 0.3537, 0.7914], ["O", 0.1171, 0.4468, 0.4673], ["Sr", 0.3728, 0.1359, 0.588], ["O", 0.1971, 0.3108, 0.5403], ["Sr", 0.0417, 0.6593, 0.7998], ["Al", 0.0908, 0.4552, 0.9302], ["O", 0.28, 0.4278, 0.8137], ["Al", 0.5829, 0.8586, 0.8037], ["O", 0.2808, 0.0116, 0.7491], ["O", 0.1678, 0.3947, 0.8893], ["O", 0.1669, 0.5386, 0.751], ["O", 0.374, 0.1953, 0.7746], ["Al", 0.8761, 0.3689, 0.831], ["O", 0.843, 0.63, 0.5497], ["O", 0.7837, 0.7985, 0.4638], ["O", 0.0661, 0.9657, 0.7058], ["O", 0.1795, 0.5628, 0.6186], ["O", 0.7994, 0.4585, 0.8677], ["O", 0.5937, 0.2005, 0.8727], ["Al", 0.3543, 0.7606, 0.8534], ["O", 0.4818, 0.744, 0.8213], ["O", 0.6337, 0.8195, 0.543], ["O", 0.073, 0.7745, 0.5628], ["Sr", 0.2653, 0.9289, 0.4972], ["O", 0.0096, 0.4233, 0.8073], ["O", 0.426, 0.3866, 0.8841], ["O", 0.6113, 0.6149, 0.9923], ["Al", 0.1362, 0.3039, 0.4929], ["Al", 0.8619, 0.3109, 0.4848], ["O", 0.7086, 0.3505, 0.7079], ["O", 0.9743, 0.8434, 0.8498], ["O", 0.8681, 0.3918, 0.6059], ["Al", 0.4353, 0.059, 0.757], ["Sr", 0.218, 0.3075, 0.6758], ["O", 0.3917, 0.3411, 0.6324], ["Sr", 0.3737, 0.673, 0.6034], ["O", 0.6986, 0.8956, 0.642], ["O", 0.2689, 0.9456, 0.9559], ["Al", 0.2971, 0.9895, 0.9055], ["Sr", 0.9156, 0.2689, 0.731], ["O", 0.0752, 0.7219, 0.9754], ["O", 0.3471, 0.138, 0.9011], ["Sr", 0.4899, 0.3134, 0.8146], ["Al", 0.115, 0.9227, 0.8314], ["O", 0.2018, 0.0064, 0.5609], ["Sr", 0.4376, 0.5551, 0.9382], ["O", 0.7654, 0.5729, 0.7353]]}, "definitions": "The barrier for holes is the channel's valence edge less the insulator's, and that for electrons is the insulator's conduction edge less the channel's. By our own rule, the glass's valence edge passes over one filled level for every 20 anions, which in oxides usually puts it 0.2 to 0.7 eV under the highest, and with nitrogen can put it further. Its conduction edge passes over up to as many empty levels that are spread over fewer than ten atoms.", "run_times": ["r²SCAN and HSE06 on the channel's crystal in our DFT code (8 atoms): 40 s on 16 vCPUs (AMD EPYC).", "melt, quench and vibrations of the glass with PET-MAD, 6 runs (108 atoms): 1,453 to 2,055 s each on 4 vCPUs (AMD EPYC).", "r²SCAN relaxation of the glass in our DFT code, 6 runs (108 atoms): 130 to 742 s each on 16 vCPUs (AMD EPYC).", "levels of the glass in our DFT code, once with HSE06 and twice with dielectric-dependent PBE0, 6 runs (108 atoms): 203 to 327 s each on 16 vCPUs (AMD EPYC).", "melt and quench of the insulator on the channel with PET-MAD, 10 runs (230 atoms): 912 to 2,206 s each on 16 vCPUs (AMD EPYC).", "r²SCAN relaxation of the stack in our DFT code, 10 runs (230 atoms): 194 to 868 s each on 16 vCPUs (AMD EPYC, Intel Xeon)."]}